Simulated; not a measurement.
{"formula": "ZnSnAs2", "space_group": "P-4m2", "property": "second-order optical susceptibility", "method": {"name": "r²SCAN perturbation theory to third order, for the electrons at low frequency with the ions held, on the structure from r²SCAN+rVV10", "program": "The DFT code, with our own scripts for the figures over directions", "known_error": "The error of these figures isn't known, since our tests against measurement counted no such run."}, "notes": ["The response has local fields but no excitons, and keeps r²SCAN's own gap, which is about 0.2 eV on its k-mesh, though a mesh can miss the band edges.", "A direction in square brackets is a lattice vector's.", "If spin–orbit coupling, which this response leaves out, makes the real gap narrower than r²SCAN's is without it, the electrons' response is probably larger, and if it closes or inverts the gap these values don't hold.", "The remaining notes are on the crystal's structure and ground state.", "The ground state's two gaps alone don't show whether spin–orbit coupling has inverted the bands."], "caution": "Some of these results are doubtful; see the notes after them.", "values": {"powder_d_pm_per_V": null, "largest_d_with_pump_and_harmonic_polarised_alike_pm_per_V": null}, "structure": {"cell": {"a": 4.143, "c": 5.81}, "sites": [["Zn", "1a", 0, 0, 0], ["Sn", "1c", 0.5, 0.5, 0.5], ["As", "2g", 0, 0.5, 0.2244]], "relaxed_in": "r²SCAN+rVV10", "starting_structure": "a calculated one from the Materials Project"}, "ground_state": {"method": "r²SCAN+rVV10", "program": "dft", "energy_above_hull_meV_per_atom": 0, "magnetic_order": "none"}, "notes_on_the_results": {"notes": ["This run failed a check, so its figures are only in these notes, as calculated, and aren't given as values. In r²SCAN+rVV10 the gap is only 0.15 eV, under our limit of 0.3 eV, below which a response of third order may be far off. In r²SCAN+rVV10 the least direct gap is only 0.15 eV, under our limit of 0.7 eV, below which a response of third order depends strongly on the gap, and may not be converged.", "d = χ⁽²⁾/2 in pm/V, with x, y and z along a, b and c: d₃₁ = −475, and symmetry gives the rest.", "Kurtz and Perry's root mean square over orientations, as for a powder, is 401 pm/V. With the pump and its harmonic polarised alike, d reaches 548 pm/V, along [201].", "The electrons' refractive index at low frequency is 3.886 for light polarised across c and 3.744 along it. Miller's ratio, the powder's d over the cube of the mean susceptibility of 13.7, is 0.155 pm/V. The run bounds its own numerical error at 0.06 pm/V in an entry of d.", "The remaining notes are on the crystal's structure and ground state.", "In r²SCAN+rVV10, a gap as narrow as this crystal's is often half the real one, or less."]}, "run_times": {"this_property": ["r²SCAN DFPT Raman tensors and χ⁽²⁾ with their ground state (4 atoms, 144 k-points, 1,568-point k-mesh for the density and further k-points of its own for the field's response): 5.1 min on 16 vCPUs (AMD EPYC)."]}}